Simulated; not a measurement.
{"formula": "Co4MnSe8", "space_group": "F-43m", "property": "magnetic ground state among collinear orders", "method": {"name": "r²SCAN", "program": "dft", "known_error": "On metals of V to Ni other than oxides and halides in our tests, it told rightly whether a magnet has a net moment or is an antiferromagnet in 82 of 96, made strong magnets' net moments 14% too large on average, and gave moments to 13 of 22 that have no magnetic order. Its competing phases and elements may have used one too. Put on one zero, their energies agreed within 0.13 meV per atom in nine of ten, but about one magnetic run in fifty ended in another state."}, "notes": ["The moments are spins alone, and a site's is that within a sphere whose radius is about 0.4 of its atom's shortest bond.", "A label such as Se1 counts that element's sites, in the structure's order.", "The polarisation is averaged over about 0.1 eV.", "Without a U, r²SCAN can turn an insulating sulfide or selenide with moments into a metal, as r²SCAN did GaV₄S₈ in our tests, though most such metals had no gap in HSE06 either.", "r²SCAN can give a metal moments that are too large, or that the real one lacks, and can choose the wrong order."], "caution": "Some of these results are doubtful; see the notes after them.", "structure": {"cell": {"a": 10.031}, "sites": [["Co", "16e", 0.3785, 0.3785, 0.3785], ["Mn", "4a", 0, 0, 0], ["Se", "16e", 0.138, 0.138, 0.138], ["Se", "16e", 0.6117, 0.6117, 0.6117]], "relaxed_in": "r²SCAN", "starting_structure": "a calculated one from the Alexandria database"}, "values": {"magnetic_order": "ferromagnetic", "kind_of_order_is_decided_in_this_method": true, "net_moment_μB_per_formula_unit": 3.0, "magnetisation_T": 0.14, "site_moments_μB": {"Mn": 3.73, "Se1": -0.11, "Se2": -0.07}, "spin_polarisation_at_fermi_level_percent": 100, "whole_band_gap_of_the_insulating_spin_eV": 1.11, "list_of_orders": [{"order": "parallel spins", "energy_meV_per_magnetic_atom": 0}, {"order": "spins opposed in 2/3 of the Mn–Mn pairs at 7.09 Å", "energy_meV_per_magnetic_atom": 51}, {"order": "spins opposed in 1/4 of the Mn–Mn pairs at 7.09 Å", "energy_meV_per_magnetic_atom": 112}, {"order": "spins opposed in half of the Mn–Mn pairs at 7.09 Å", "energy_meV_per_magnetic_atom": 204}]}, "ground_state": {"method": "r²SCAN", "program": "dft", "energy_above_hull_meV_per_atom": 42}, "notes_on_the_results": {"notes": ["By their coarse meshes of k-points, the list's energies can be several meV off.", "This is the lowest state found from 23 collinear starts. The list's distances and energies, per Mn, are from rougher runs with fewer k-points, on the structure relaxed from parallel spins. With the full k-points, and relaxed only where that promised a gain, the best other state lies 42 meV per Mn higher.", "The Mn ions lie on a symmetry axis and, by a rough count from the net moment, may have their d level partly filled. Uniform strains that split it led to no clearly lower state, but no run started from a Jahn–Teller distortion that alternates from ion to ion. So r²SCAN could have missed a gap that needs such a distortion, or an order of the orbitals or charges.", "It is a half-metal, with its gap in the minority spin."]}}